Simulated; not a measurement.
{"formula": "W2TeSe3", "space_group": "P3m1", "property": "refractive index and optical absorption", "method": {"name": "r²SCAN+rVV10 by independent particles, moved to HSE06's gap, without excitons, local fields, phonons or spin–orbit coupling", "program": "dft", "known_error": "In our tests on 54 crystals with direct gaps over 1.2 eV, it missed the refractive index measured below the gap by 3% on average, while Abbe numbers were about a quarter too high, and absorption near the edge was often only half the measured."}, "notes": ["Local fields would lower the index and the absorption most for light polarised perpendicular to its layers. In our tests on four layered semiconductors, that index less the one within the layers was 0.2 to 0.6 too high, so a large birefringence may be half the real one, and a small one many times too small or of the wrong sign. If p, d or f levels of W and Te form a band edge, spin–orbit coupling mixes them, which can brighten a weak or forbidden transition, though not one that parity forbids, and can shrink the spread between polarisations.", "The onsets share the error of HSE06's gap. In our tests on 150 semiconductors to which it gave 1 to 4 eV, HSE06 missed the measured gap by 0.3 eV on average, and was up to about 1 eV too narrow in ionic ones.", "The remaining notes are on the crystal's structure and ground state.", "Without spin–orbit coupling, a narrow gap in r²SCAN+rVV10 of a compound of Sb, Te, Hg or Tl can be too wide as well as too narrow."], "caution": "Some of these results are doubtful; see the notes after them.", "values": {"refractive_index_at_long_wavelengths": 3.56, "electronic_permittivity": 12.7, "refractive_index_at_589_nm": 4.5, "refractive_index_at_589_nm_by_polarisation": {"across c": 4.96, "along c": 3.44}, "birefringence_at_long_wavelengths": 0.71, "birefringence_at_589_nm": 1.517, "abbe_number": null, "onset_of_direct_absorption_at_1_per_μm_eV": 1.8, "onset_above_band_gap_eV": 0.51, "onset_of_direct_absorption_at_10_per_μm_eV": 2.03, "direct_absorption_at_589_nm_per_μm": 16, "efficiency_of_an_ideal_solar_cell_0.5_μm_thick_by_direct_absorption_percent": 20.8}, "structure": {"cell": {"a": 3.356, "c": 13.418}, "sites": [["W", "1a", 0, 0, 0], ["W", "1b", "1/3", "2/3", 0.4844], ["Te", "1a", 0, 0, 0.6248], ["Se", "1a", 0, 0, 0.3627], ["Se", "1b", "1/3", "2/3", 0.1227], ["Se", "1b", "1/3", "2/3", 0.8774]], "relaxed_in": "r²SCAN+rVV10", "starting_structure": "a calculated one from the Alexandria database"}, "ground_state": {"method": "r²SCAN+rVV10", "program": "dft", "energy_above_hull_meV_per_atom": 32, "magnetic_order": "none"}, "notes_on_the_results": {"notes": ["Every transition is moved up by 0.30 eV, which makes the least direct gap 1.47 eV, as in HSE06. The band gap in HSE06 is 1.29 eV, and without phonons nothing is absorbed between the two.", "The transition across r²SCAN+rVV10's least direct gap, at K, is weak: its Kane energy 2|p|²/m is 0.25 eV, as a mean over polarisations (0.37 across c and 0.00 along c). The first transition at that point whose mean Kane energy is 1 eV or more lies 0.37 eV higher.", "Direct absorption that is under 1 per μm, but can still matter in a thick piece, begins at the least direct gap of 1.47 eV.", "Some polarisation reaches 1 per μm at 1.79 eV, and at 2.16 eV all of them do, a spread of 0.37 eV. By axis, it is first reached at 1.79 eV across c and 2.16 eV along c.", "Up to 8 eV, the mean ε₂, smoothed, has peaks of 16 at 3.3 eV, 14 at 4.3 eV and 14 at 5.0 eV.", "Light of 589 nm lies above the direct gap, so the index there is the real part of a complex one, which we haven't tested and which can change fast with the wavelength. The mean index doesn't rise from 656 nm to 486, where it is 4.35 and 4.23, so it has no Abbe number.", "Sunlight (AM1.5G) offers 36.1 mA/cm² above the band gap of 1.29 eV, of which a film 500 nm thick on a mirror, with no reflection at its front, absorbs 23.0 by direct transitions. With only the radiative loss of a perfect absorber with that gap, a film's efficiency would be 20.8%.", "Spin–orbit coupling, which is left out, narrows the least direct gap by 0.29 eV, and may move the onsets by as much.", "The remaining notes are on the crystal's structure and ground state.", "Learned potentials relaxed some other structures of this formula and put them higher, and DFT didn't calculate them, so one may still be lower."]}, "run_times": {"this_property": ["HSE06 single point with band energies (6 atoms, 144 k-points, bands at 3 k-points): 23 s on 16 vCPUs (AMD EPYC).", "HSE06 single point (6 atoms, 144 k-points): 40 s on 16 vCPUs (AMD EPYC).", "r²SCAN+rVV10 single point with independent-particle optics, 2 runs (6 atoms, 324 k-points): 27 s (1 k-point for the optics, 20 empty bands) and 8.7 min (36 empty bands) on 4 vCPUs (AMD EPYC).", "Together these used 53 vCPU-minutes."]}}